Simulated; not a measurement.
{"formula": "SrSiO3", "space_group": "C2/c", "property": "point defect", "of": {"defect": "F on O's site", "site": ["O", "8f", 0.2224, 0.4059, 0.3846]}, "method": {"name": "r²SCAN supercell at one k-point, searched from several starting structures in PBEsol, corrected for its size, and set against HSE06's band edges", "program": "VASP 6.6.1, with our DFT code for the band edges and the permittivity, and pydefect 0.10.1 for the correction", "known_error": "Twenty donors' levels were 0.15 eV from measured ones on average, but the seven deeper than 0.1 eV were 0.4 off and the worst 1.4; formation energies were 0.5 eV off for Schottky and Frenkel pairs, nearly all in halides, and a like calculation of neutral oxygen vacancies was 0.8 eV off."}, "notes": ["Charges from +1 to −1 were calculated, in a supercell of 90 atoms whose images lie 10.9 Å apart. There, at one mean-value k-point, away from Γ, VASP relaxed eleven defect structures with PBEsol, and then, with r²SCAN, the best at each charge that the defect held. A relaxation stops, often at its first step in the second functional, once it is predicted to gain under 4 meV more in the first or 8 meV in the second, and that gain is counted. One that runs out of steps may have up to 50 meV left. The size correction (after Kumagai and Oba) uses a static permittivity of 6.4 to 7.6 by axis. Of three sites it is on the one that is lowest at a charge of +1, by 0.08 and 1.37 eV in PBEsol. Its other charges were started only there, and on another site its levels may differ. Of the five sites that O has, only three were calculated.", "The remaining notes are on the crystal's structure and ground state.", "The gap in r²SCAN is typically 20 to 30% too narrow, by our tests."], "caution": "Some of these results are doubtful; see the notes after them.", "values": {"host_band_gap_eV": 6.42, "stable_charges": [1, -1], "transition_levels": [{"charges": "+1/-1", "above_valence_band_eV": 4.97, "below_conduction_band_eV": 1.45}], "formation_energy_with_fermi_level_at_valence_band_top_eV": {"+1": -3.08, "0": 2.31, "-1": 6.85}, "formation_energy_with_fermi_level_in_mid_gap_eV": 0.13, "growth_for_these_energies": {"favours_the_defect": "most", "chemical_potentials_from_elements_at_0_K_eV": {"F": -4.98, "O": -4.53}, "in_equilibrium_with": ["elemental Si", "solid SiO₂ from the Materials Project", "solid SrF₂ from the Materials Project"]}, "capture_of_a_carrier": {"charge_before": -1, "captures": "hole", "zero_phonon_line_eV": 4.54, "relaxation_energy_eV": 2.0, "mean_phonon_energy_meV": 61, "huang_rhys_factor": 33.0, "classical_barrier_to_nonradiative_capture_eV": 0.81, "emission_peak_if_radiative_eV": 2.54, "emission_width_at_300_K_eV": 0.9}}, "structure": {"cell": {"a": 12.346, "b": 7.152, "c": 10.892, "beta": 111.61}, "sites": [["Sr", "4c", 0.25, 0.25, 0], ["Sr", "8f", 0.0869, 0.2404, 0.4991], ["Si", "4e", 0, 0.8316, 0.25], ["Si", "8f", 0.1239, 0.4579, 0.2463], ["O", "4e", 0, 0.3686, 0.25], ["O", "8f", 0.0472, 0.0654, 0.8892], ["O", "8f", 0.1067, 0.3105, 0.7482], ["O", "8f", 0.127, 0.4079, 0.105], ["O", "8f", 0.2224, 0.4059, 0.3846]], "relaxed_in": "r²SCAN", "starting_structure": "a measured one from the Crystallography Open Database"}, "ground_state": {"method": "r²SCAN", "program": "our DFT code", "energy_above_hull_meV_per_atom": 0, "magnetic_order": "none"}, "notes_on_the_results": {"notes": ["Aligned by the mean electrostatic potential, HSE06's valence-band top lies 0.80 eV below r²SCAN's, and its conduction-band bottom 0.29 eV above r²SCAN's, whose gap is 5.32 eV with the supercell's settings. Unless it is said below, a deep level stays put while those edges move, so its depth changes by that edge's shift.", "The level (+1/−1) takes more than one electron at once (negative U), and there the charge 0 lies 0.43 eV higher.", "At a charge of +1, it has 1 Si at 1.65 Å, where O had 1 Si at 1.59 Å. At a charge of −1, it has 3 Sr at 2.37 Å and 3 O at 2.65 to 2.75 Å, where O had 1 Si at 1.59 Å and 1 Sr at 2.46 Å (of which 1 Si is now 2.95 Å away), and lies 1.4 Å off the site.", "At a charge of −1 the defect can capture a hole from the valence-band top, which frees 4.54 eV. The atoms then move, by 5.4 amu^½ Å in mass-weighted distance, and give 2.00 eV to phonons, so the emission peaks at 2.54 eV. Of that relaxation, 0.43 eV is the correction for the cell's size, mostly for the ions' polarisation beyond it. The motion and its forces are only those within the cell. By the forces that set off that motion, the phonons' mean energy is 61 meV, and so the Huang–Rhys factor is 33. That makes the band 0.82 eV wide at half its height in the cold, and 0.90 eV at 300 K. The two states' parabolas cross 0.81 eV up, which is the classical barrier to capture without light. Any error in HSE06's gap passes into these energies. This capture is at the level (0/−1), 4.54 eV above the valence-band top and 1.88 eV below the conduction-band bottom. That isn't among the levels above, since the state at a charge of 0 misses being stable by 0.43 eV where it comes nearest. In that state, with one unpaired electron and 69% of the atoms' spin on one Si and one O, it has 1 Si at 2.01 Å and 3 Sr at 2.53 Å, where O had 1 Si at 1.59 Å and 3 Sr at 2.46 to 2.73 Å, and lies 0.5 Å off the site. Stiff modes rule the phonons' mean energy, so the Huang–Rhys factor is a lower bound. The hole is taken from its band's edge, though by this method it first traps itself in this crystal, by 0.90 eV, which would lower the zero-phonon line by as much. In our tests in GaN, this method's emission peaks were 0.15 to 0.9 eV too low.", "F₂ and O₂ are taken as no richer than at 1000 K and 1 bar, and all else is at 0 K. With the Fermi level less than 3.08 eV above the valence-band top its energy is below zero, so it would form until it had pushed the Fermi level back.", "Only the nearest neighbours are listed, so longer bonds may be left out. HSE06 often makes so wide a gap too narrow, by a few tenths of an eV or, in the widest, by over 2 eV, so levels may lie further from one edge or both than is given, and one just inside the true gap may be missed. The edges' error also passes into the formation energies of charged states, and of those with a shallow or localised carrier."]}, "run_times": {"this_property": ["Our DFT code, r²SCAN single point (30 atoms, 24 k-points): 13 s on 4 vCPUs (AMD EPYC).", "Our DFT code, HSE06 single point with band energies (30 atoms, 15 k-points, bands at 1 k-point): 87 s on 16 vCPUs (AMD EPYC).", "Our DFT code, r²SCAN single point with band energies (30 atoms, 48 k-points, bands at 4 k-points): 8 s on 16 vCPUs (AMD EPYC).", "Our DFT code, r²SCAN DFPT Γ-point phonons, permittivity and Born charges with their ground state (30 atoms, 24 k-points, further k-points of its own for the field's response): 66 s on 16 vCPUs (AMD EPYC).", "pydefect, finite-size charge corrections, 11 runs: 2 to 3 s each on 4 vCPUs, summing to 26 s.", "Its runs, timed or not, include those on the perfect crystal, and any on an element, but not those behind its hull of competing phases."]}}